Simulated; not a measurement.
{"formula": "NaNpGeO5", "space_group": "C2/c", "property": "electric field gradients and quadrupole couplings", "method": {"name": "r²SCAN+U (U = 1 eV on Np)", "program": "dft", "known_error": "In our tests on 74 crystals, none a known magnet or with a U, 83 quadrupole couplings lay typically 10% from the measured ones, but small ones can be far off, and in four salts with nearly degenerate d orbitals Fe's Mössbauer splittings were mostly 1.6 to 3 times too large."}, "notes": ["The gradients are for atoms at rest. Vzz is the tensor's principal value of largest size. A coupling is the size of eQVzz/h, for the isotope's tabulated quadrupole moment Q (Stone, IAEA, INDC(NDS)-0833, 2021). A site's number counts its element's sites in the structure's order.", "Spin–orbit coupling is left out, which can move the gradients at and beside Np. In our tests it moved some heavy elements' by next to nothing, and Bi's in Bi₂Se₃ by over half.", "The gradients are those of the magnetic state, whose order, uneven filling of the orbitals or slight distortion can give a site a gradient or an asymmetry that the structure's symmetry forbids. Where it makes a site's atoms differ, the largest is given. An NQR line leaves out the hyperfine field of that order, which would split it.", "The remaining notes are on the crystal's structure and ground state.", "The ground state's moments on neptunium are the spins alone, without the orbital moments that spin–orbit coupling brings. The real moments on neptunium, and their order, may be quite different, or they may vanish.", "With spin–orbit coupling a gap in r²SCAN+U is usually too narrow, so it needn't be nearer the real one than the gap without.", "r²SCAN+U can choose the wrong magnetic order, or give one to a crystal that really has none."], "caution": "The crystal's structure or ground state is in some doubt; see the notes after the results.", "values": {"sites": {"Na": {"Vzz_1e21_V_per_m2": 1.35, "asymmetry": 0.24, "Vzz_axis": "at 90° to its shortest bond (to O)", "isotope": "23Na", "quadrupole_coupling_size_MHz": 3.41, "highest_NQR_line_MHz": 1.72}, "Np": {"Vzz_1e21_V_per_m2": null}, "Ge": {"Vzz_1e21_V_per_m2": 3.2, "asymmetry": 0.23, "isotope": "73Ge", "quadrupole_coupling_size_MHz": 15.2, "highest_NQR_line_MHz": 2.52}, "O1": {"Vzz_1e21_V_per_m2": 3.53, "asymmetry": 0.6, "isotope": "17O", "quadrupole_coupling_size_MHz": 2.19, "highest_NQR_line_MHz": 0.618}, "O2": {"Vzz_1e21_V_per_m2": 8.37, "asymmetry": 0.08, "isotope": "17O", "quadrupole_coupling_size_MHz": 5.18, "highest_NQR_line_MHz": 1.55}, "O3": {"Vzz_1e21_V_per_m2": 8.02, "asymmetry": 0.11, "isotope": "17O", "quadrupole_coupling_size_MHz": 4.96, "highest_NQR_line_MHz": 1.49}}}, "structure": {"cell": {"a": 6.991, "b": 9.326, "c": 7.803, "beta": 113.63}, "sites": [["Na", "4e", 0, 0.3327, 0.25], ["Np", "4a", 0, 0, 0], ["Ge", "4e", 0, 0.6816, 0.25], ["O", "4e", 0, 0.0782, 0.25], ["O", "8f", 0.1109, 0.211, 0.6297], ["O", "8f", 0.1815, 0.4365, 0.9091]], "relaxed_in": "r²SCAN+U (U = 1 eV on Np)", "starting_structure": "a calculated one from the Alexandria database"}, "ground_state": {"method": "r²SCAN+U", "program": "dft", "energy_above_hull_meV_per_atom": 50, "magnetic_order": "antiferromagnetic"}, "notes_on_the_results": {"notes": ["In 10²¹ V/m², Vzz comes out as +10.4 (asymmetry 0.26) at Np. That isn't given as a value, since the f shell may be partly filled, and this calculation can't be relied on for which of its orbitals are filled.", "The remaining notes are on the crystal's structure and ground state.", "The electrons with a U may settle in several states, and this is the lowest that a search found in this cell.", "The ground state's band edges weren't searched for again with spin–orbit coupling, so its gap with that may be too wide."]}, "run_times": {"this_property": ["r²SCAN+U single point with electric field gradients (32 atoms, 96 k-points, spin-polarised): 2.9 min on 16 vCPUs (Intel Xeon)."]}}